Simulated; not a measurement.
{"series": "Pd through sheets with a six-atom hole (one ring)", "what_changes": "the sheet", "about": "These values are gathered from the members' own records, and the series may have further members that aren't given here. A pair of members is compared in the methods that have both. The methods disagree on it if two put it in opposite orders, each by more than any stated margin, and it's otherwise too close to tell if one is within that margin. Signs are counted likewise. A percentage is null where the mean size is within the margin. Agreement between methods doesn't show that they're right.", "quantities": [{"quantity": "the barrier for one neutral atom to pass through, from where it lands on the upper face (0 where it falls into the opening; a low one can hide a deep trap, as it leaves out the energy to get away), in eV", "methods_and_checks": ["Plane-wave PAW DFT in our DFT code, on a neutral, free-standing sheet. r²SCAN+rVV10 (in TaS₂ and NbS₂, rev-vdW-DF2) relaxed the minima and paths, which the learned potential PET-MAD-S 1.6 proposed, and the other functionals are single points at its structures. The barriers are unchecked, as we found no measured one for a metal's passage through a known opening. Against related measurements, mostly on supported sheets or bulk crystals, r²SCAN+rVV10 missed two of our marks. Taking a top under the free atom's energy plus 0.3 eV as passable, it gave 4 of 5 reported outcomes (3 of them inferred with DFT's help), but not the only one that was blocked, Au at bilayer silica. For K on graphene it gave a binding 46% (0.46 eV) stronger, and a height just over 7% lower, than those on graphite, against marks of 25% and 7%. It met our marks on 6 bond lengths in graphene's holes (1.2% off on average; 4 are EXAFS fits of N-doped carbon powders) and on adatoms' sites and magnetism (5 of 6 right, but not Co's site). The search can miss a lower path or minimum. A second one, with other random starts and twice the effort, moved 5 of 58 random cases' barriers by over 0.1 eV: one down by 0.4 eV (53%), and four up by 8 to 14%. Another learned potential led DFT to a barrier over 0.1 eV lower in 2 of 27 (by 4 to 5%), and to such a deeper minimum in 1 of 28 (by 7% of its binding). Cells about twice as large moved 10 barriers by 0.05 eV on average (1.5% of their mean, but 45% of the smallest), and their binding energies by up to 7%, though the cases that depend most on the k-mesh weren't among them. In 4 cases VASP, on the same structures, differed by up to 0.02 eV in the barrier (at most 8%) and up to 0.13 eV in the binding energy (29% of that one)."], "members": [{"member": "graphene", "note": "From above the atom relaxes as far as it does from below, so no barrier was found on the way in. What holds it back is the depth of its minimum. In r²SCAN+rVV10 the opening holds the atom 4.9 eV more tightly than the perfect sheet does, so getting away costs more than passing.", "r²SCAN+rVV10": 0.0}, {"member": "monolayer h-BN", "note": "From above the atom relaxes as far as it does from below, so no barrier was found on the way in. What holds it back is the depth of its minimum. In r²SCAN+rVV10 the opening holds the atom 4.5 eV more tightly than the perfect sheet does, so getting away costs more than passing.", "r²SCAN+rVV10": 0.0}]}, {"quantity": "the atom's binding energy in the deepest minimum that was found at the opening with the sheet's atoms in their places, from the free atom (positive where it binds), in eV", "methods_and_checks": ["Plane-wave PAW DFT in our DFT code, on a neutral, free-standing sheet. r²SCAN+rVV10 (in TaS₂ and NbS₂, rev-vdW-DF2) relaxed the minima and paths, which the learned potential PET-MAD-S 1.6 proposed, and the other functionals are single points at its structures. The barriers are unchecked, as we found no measured one for a metal's passage through a known opening. Against related measurements, mostly on supported sheets or bulk crystals, r²SCAN+rVV10 missed two of our marks. Taking a top under the free atom's energy plus 0.3 eV as passable, it gave 4 of 5 reported outcomes (3 of them inferred with DFT's help), but not the only one that was blocked, Au at bilayer silica. For K on graphene it gave a binding 46% (0.46 eV) stronger, and a height just over 7% lower, than those on graphite, against marks of 25% and 7%. It met our marks on 6 bond lengths in graphene's holes (1.2% off on average; 4 are EXAFS fits of N-doped carbon powders) and on adatoms' sites and magnetism (5 of 6 right, but not Co's site). The search can miss a lower path or minimum. A second one, with other random starts and twice the effort, moved 5 of 58 random cases' barriers by over 0.1 eV: one down by 0.4 eV (53%), and four up by 8 to 14%. Another learned potential led DFT to a barrier over 0.1 eV lower in 2 of 27 (by 4 to 5%), and to such a deeper minimum in 1 of 28 (by 7% of its binding). Cells about twice as large moved 10 barriers by 0.05 eV on average (1.5% of their mean, but 45% of the smallest), and their binding energies by up to 7%, though the cases that depend most on the k-mesh weren't among them. In 4 cases VASP, on the same structures, differed by up to 0.02 eV in the barrier (at most 8%) and up to 0.13 eV in the binding energy (29% of that one)."], "members": [{"member": "graphene", "r²SCAN+rVV10": 6.41, "HSE06+rVV10": 5.97, "rev-vdW-DF2": 6.76, "RPBE": 5.96}, {"member": "monolayer h-BN", "r²SCAN+rVV10": 5.81, "HSE06+rVV10": 5.29, "rev-vdW-DF2": 5.56, "RPBE": 4.9}], "agreement": {"margin": 0.1, "all methods": {"on_each_member's_sign": {"agree": 2, "disagree": 0}, "on_each_pair's_order": {"agree": 1, "disagree": 0}}, "HSE06+rVV10 against r²SCAN+rVV10": {"on_each_member's_sign": {"agree": 2, "disagree": 0}, "on_each_pair's_order": {"agree": 1, "disagree": 0}, "mean_difference": -0.48, "mean_absolute_difference_as_percent_of_the_mean_size": 7.9, "mean_absolute_difference_in_changes_between_members_as_percent_of_their_mean_size": 13.3}, "rev-vdW-DF2 against r²SCAN+rVV10": {"on_each_member's_sign": {"agree": 2, "disagree": 0}, "on_each_pair's_order": {"agree": 1, "disagree": 0}, "mean_difference": 0.05, "mean_absolute_difference_as_percent_of_the_mean_size": 4.9, "mean_absolute_difference_in_changes_between_members_as_percent_of_their_mean_size": 100.0}, "RPBE against r²SCAN+rVV10": {"on_each_member's_sign": {"agree": 2, "disagree": 0}, "on_each_pair's_order": {"agree": 1, "disagree": 0}, "mean_difference": -0.68, "mean_absolute_difference_as_percent_of_the_mean_size": 11.1, "mean_absolute_difference_in_changes_between_members_as_percent_of_their_mean_size": 76.7}}}]}